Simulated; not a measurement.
{"formula": "Pd3AuGa", "space_group": "P-1", "property": "Bader charges", "method": {"name": "r²SCAN, with Bader's analysis of the density", "program": "our DFT code", "known_error": "In our tests on over 100 crystals, our DFT code's and VASP's mean charges of an element differed by 0.01 e in the median, and by about 0.3 e at most, in perchlorates, where our DFT code's match a calculation with all the electrons."}, "notes": ["Sites are numbered by element in the order of the structure's list, and are given only where an element's atoms differ by 0.05 e or more.", "A Bader charge is not an oxidation state: in a salt it's usually smaller, and in an alloy it also counts how the atoms share the space.", "Our own script averages the atoms' charges, and gives any maximum of the density on a bond between two like atoms of a non-metal or metalloid to those atoms.", "Electrons between the atoms, as in an electride, count as an atom's unless the density has a maximum there.", "The values leave out spin–orbit coupling."], "structure": {"cell": {"a": 4.793, "b": 4.814, "c": 7.308, "alpha": 78.23, "beta": 76.24, "gamma": 71.66}, "sites": [["Pd", "2i", 0.0288, 0.272, 0.3852], ["Pd", "2i", 0.1939, 0.1952, 0.9936], ["Pd", "2i", 0.4639, 0.2282, 0.6017], ["Au", "2i", 0.4148, 0.679, 0.8186], ["Ga", "2i", 0.103, 0.7824, 0.2499]], "relaxed_in": "r²SCAN", "starting_structure": "a calculated one from the Alexandria database"}, "values": {"mean_charges_e": {"Pd": -0.16, "Au": -0.25, "Ga": 0.73}, "charges_of_unlike_sites_e": {"Pd1": -0.2, "Pd2": -0.16, "Pd3": -0.12}, "mean_basin_volumes_Å3": {"Pd": 15.8, "Au": 18.2, "Ga": 11.3}}, "ground_state": {"method": "r²SCAN", "program": "our DFT code", "energy_above_hull_meV_per_atom": 43, "magnetic_order": "none"}, "run_times": {"this_property": ["Our DFT code, r²SCAN single point with Bader charges (10 atoms, 660 k-points): 27 s on 16 vCPUs (AMD EPYC)."]}}